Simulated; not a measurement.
{"formula": "Ir", "space_group": "P4_2/mnm", "property": "orbital make-up of the electronic states", "method": {"name": "r²SCAN, with Löwdin's projections of the states", "program": "our DFT code", "known_error": "In our tests on 61 crystals, our DFT code and VASP agreed within 0.05 eV on a centre and 1 point on a share nine times in ten, but another choice of orbitals often changes a share by 10 to 60% of itself, and typically moves a centre by 0.1 eV, or by 0.3 for an early metal's d and 0.7 for a metal's p."}, "notes": ["Our DFT code projects the states on free atoms' orbitals, made orthogonal by Löwdin's method, and our own script averages over energy, so counts and shares are approximate.", "A shell's centre is the mean energy of the middle 80% of its filled states, over all its element's atoms, and its marks are the means around their 10% and 90% points. Its count includes its share of the bonds, so a formally empty shell has one too.", "Energies are from the Fermi level, and states are counted down to −12 eV. A shell may have gaps between its marks, so its centre is a mean and needn't be a level. Weight in a distant band can pull a mark far out, and the centre too.", "Densities of states are of both spins, and are converged to about 5%, except beside narrow peaks and in dips. Those at the Fermi level are averaged over about 0.1 eV, so beside a steep edge they take in its tail.", "The rest of the states lies in shells that aren't named, such as most elements' outer s, or in no orbital, as between the atoms. Most metals' empty p shells aren't projected on, so their neighbours' counts and shares take in part of that weight.", "These states are calculated without spin–orbit coupling, which would split Ir 5d."], "caution": "The crystal's structure or ground state is in some doubt; see the notes after the results.", "structure": {"cell": {"a": 4.628, "c": 2.694}, "sites": [["Ir", "4f", 0.2027, 0.2027, 0]], "relaxed_in": "r²SCAN", "starting_structure": "a calculated one from the Alexandria database"}, "values": {"filled_shells": {"Ir 5d": {"electrons_per_atom": 7.8, "centre_eV": -3.97, "lower_mark_eV": -7.0, "upper_mark_eV": -0.9}}, "states_at_the_fermi_level_per_eV_per_atom": 1.2, "mean_states_per_eV_per_atom_in_ranges_from_the_fermi_level": {"−1.5 to 0 eV": 0.93, "−0.3 to 0 eV": 0.89, "0 to 0.3 eV": 1.15, "0 to 1.5 eV": 1.12}, "shares_at_the_fermi_level_percent": {"Ir 5d": 96, "the rest": 4}, "states_at_the_fermi_level_per_eV_per_atom_of_its_element": {"Ir 5d": 1.16}}, "ground_state": {"method": "r²SCAN", "program": "our DFT code", "energy_above_hull_meV_per_atom": 153, "magnetic_order": "none"}, "notes_on_the_results": {"notes": ["Within 1.5 eV of the Fermi level the density of states, per eV and atom and averaged over about 0.1 eV, is highest (1.52) at +0.80 eV. It stays above half of that from −0.18 to +1.23 eV. Within 1.5 eV of the Fermi level it is lowest (0.33) at the upper end of that range.", "The remaining notes are on the crystal's structure and ground state.", "Another structure of this formula, a measured one (COD 9008470) in space group Fm-3m, lies 153 meV per atom below the crystal."]}, "run_times": {"this_property": ["Our DFT code, r²SCAN single point with density of states (4 atoms, 832 k-points, 4,704-point k-mesh for the density of states): 27 s on 4 vCPUs (Intel Xeon)."]}}